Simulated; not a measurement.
{"formula": "Sm2TiO5", "space_group": "Pnma", "property": "large polarons", "method": {"name": "r²SCAN, by Fröhlich's model and Feynman's solution of it, from the band masses, the Born charges and the vibrations at Γ", "program": "our DFT code", "known_error": "In our tests on six simple semiconductors and halides, the electrons' coupling lay within 20% of the value that follows from measurements in five (listed by Devreese, arXiv:cond-mat/0004497) and was half of it in CuCl (whose measured phonon we took from memory), and holes, edges of d or f bands and compounds of Pb, Bi or Po weren't tested; none of those tests used our PAW files with 4f in the core."}, "notes": ["With 4f held in the core, the band edges are those of the other electrons, and the real crystal may have a 4f level between them.", "Masses are in electron masses, at the polar phonons' energy from each band edge, and α is the Fröhlich coupling. The model leaves out short-range forces, which can trap a carrier whatever its α.", "Here k is in the reciprocal vectors of the cell that is given.", "The remaining notes are on the crystal's structure and ground state.", "Sm is calculated as trivalent, with its 4f electrons held in the core, so their moment and levels are left out. Its PAW file is pslibrary's, regenerated with an added f projector that was set by agreement with VASP.", "Sm's empty 4f level may really lie below the conduction band, and narrow the gap.", "The gap in r²SCAN is usually too narrow, unless a real 4f level lies inside it."], "caution": "The crystal's structure or ground state is in some doubt; see the notes after the results.", "values": {"electron_frohlich_coupling": null, "electron_polaron_binding_meV": null, "electron_polaron_mass_m_e": null, "hole_frohlich_coupling": 4.26, "hole_polaron_binding_meV": 317, "hole_polaron_mass_m_e": null, "mean_longitudinal_polar_phonon_meV": 71}, "structure": {"cell": {"a": 10.581, "b": 3.78, "c": 11.397}, "sites": [["Sm", "4c", 0.1096, 0.25, 0.2215], ["Sm", "4c", 0.1375, 0.25, 0.5557], ["Ti", "4c", 0.1789, 0.25, 0.8778], ["O", "4c", 0.0156, 0.25, 0.8434], ["O", "4c", 0.2232, 0.25, 0.0384], ["O", "4c", 0.2621, 0.25, 0.7298], ["O", "4c", 0.2646, 0.25, 0.3805], ["O", "4c", 0.4921, 0.25, 0.1044]], "relaxed_in": "r²SCAN", "starting_structure": "a calculated one from the Materials Project"}, "ground_state": {"method": "r²SCAN", "program": "our DFT code", "energy_above_hull_meV_per_atom": 0, "magnetic_order_without_4f_moments": "none"}, "notes_on_the_results": {"notes": ["ε∞ is 4.20 and ε₀ is 15.7, and 1/ε∞ − 1/ε₀, as a mean over directions, is 0.174. The longitudinal polar modes that screen most lie between 44 and 104 meV.", "Electrons, at Γ: by our interpolation, one of their bands is flat, or curves the other way, in some direction, so no mass is given, and the model isn't applied.", "Holes, at a point near k = (0.37, 0.36, 0): the conductivity mass is 2.5, and α uses ⟨√m⟩² = 3.0, over 2 bands. Summed over the polar modes, α is 4.26, and with a mean phonon of 70 meV the length √(ħ/2mω) is 4.2 Å. The polaron is bound by 317 meV, and its mass is 12. With the band's anisotropy, the coupling adds to the polaron's mass, to first order, as α = 5.72 would in a round band. The bands' mixing, which is left out, would make the polaron heavier. By direction and band, the masses run from about 1.3 to 53 or more, so one mass stands for them only roughly. The polaron's mass counts as no value, since at so strong a coupling it rises steeply with any error in α, and the carrier may trap itself. Another valley at Γ, 0.11 eV further from the gap, is left out.", "Each band within 0.12 eV of an edge is calculated out to 0.4 Å⁻¹ from it, and interpolated smoothly between the calculated directions. The conductivity mass is from the carriers' mean squared speed in those bands, by Boltzmann's weights. Their kT is set to two fifths of the phonons' energy, so that a parabolic band's current would be carried at that energy.", "For the coupling and the range of masses, a band is taken as a parabola in each direction, which understates α and the polaron's mass where it flattens further out. Where it doesn't reach the phonons' energy, the parabola is fitted where it comes nearest to that, and is rough. In the coupling, a split-off band counts by its Boltzmann factor at 300 K, or is left out if it's over 0.04 eV away and flat in some direction. A polaron's mass is the conductivity mass times the factor that Feynman's whole solution gives for the ellipsoid that best fits its band.", "The remaining notes are on the crystal's structure and ground state.", "Learned potentials relaxed some other structures of this formula and put them higher, and DFT didn't calculate them, so one may still be lower."]}, "run_times": {"this_property": ["Our DFT code, r²SCAN DFPT Γ-point phonons, permittivity and Born charges with their ground state (32 atoms, 20 k-points, 80-point k-mesh for the field's response in a reduced basis): 15 min on 16 vCPUs (AMD EPYC).", "Our DFT code, r²SCAN single point with band energies, 2 runs (32 atoms, 20 k-points): 19 s (bands at 56 k-points) and 33 s (bands at 197 k-points) on 16 vCPUs (AMD EPYC).", "Our DFT code, r²SCAN single point with band energies, 3 runs (32 atoms, 20 k-points): from 18 s (bands at 1 k-point) to 22 s (bands at 4 k-points) on 4 vCPUs (AMD EPYC), summing to 61 s.", "Our DFT code, r²SCAN single point with band energies (32 atoms, 20 k-points, bands at 366 k-points): 2.2 min on 16 vCPUs (Intel Xeon).", "Together these used 5.0 vCPU-hours."]}}